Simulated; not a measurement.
{"formula": "C8H15B9O2Ru", "space_group": "P2_1", "property": "orbital make-up of the electronic states", "method": {"name": "r²SCAN+rVV10, with Löwdin's projections of the states", "program": "our DFT code", "known_error": "In our tests on 61 crystals, our DFT code and VASP agreed within 0.05 eV on a centre and 1 point on a share nine times in ten, but another choice of orbitals often changes a share by 10 to 60% of itself, and typically moves a centre by 0.1 eV, or by 0.3 for an early metal's d and 0.7 for a metal's p."}, "notes": ["Our DFT code projects the states on free atoms' orbitals, made orthogonal by Löwdin's method, and our own script averages over energy, so counts and shares are approximate.", "A shell's centre is the mean energy of the middle 80% of its filled states, over all its element's atoms, and its marks are the means around their 10% and 90% points. Its count includes its share of the bonds, so a formally empty shell has one too.", "What a shell has below the lowest energy that is counted, as in the 2s bands of N, O and F, is left out, so its count can be short.", "Energies are from the valence-band top, and states are counted down to −12 eV. A shell may have gaps between its marks, so its centre is a mean and needn't be a level. Weight in a distant band can pull a mark far out, and the centre too.", "The shares of the highest filled and the lowest empty state are means over any states that are degenerate with them. Those within 0.3 eV can differ, since a flatter band nearby can outweigh that state.", "The rest of the states lies in shells that aren't named, such as most elements' outer s, or in no orbital, as between the atoms. Most metals' empty p shells aren't projected on, so their neighbours' counts and shares take in part of that weight.", "The remaining notes are on the crystal's structure and ground state.", "In a crystal of molecules, the gap in r²SCAN+rVV10 was typically 35 to 45% narrower than by G₀W₀ in our tests."], "structure": {"cell": {"a": 7.035, "b": 10.89, "c": 8.454, "beta": 95.47}, "sites": [["Ru", "2a", 0.2352, -0.0017, 0.4551], ["H", "2a", 0.0325, 0.6846, 0.8602], ["H", "2a", 0.0332, 0.6964, 0.5186], ["H", "2a", 0.0751, 0.3394, 0.6754], ["H", "2a", 0.0817, 0.3902, 1.0024], ["H", "2a", 0.1537, 0.6663, 0.1386], ["H", "2a", 0.1682, 0.581, 0.7557], ["H", "2a", 0.193, 0.096, 0.9522], ["H", "2a", 0.31, 0.256, 0.5095], ["H", "2a", 0.3107, 0.8225, 0.8828], ["H", "2a", 0.3182, 0.2477, 0.1675], ["H", "2a", 0.3497, 0.7306, 0.4461], ["H", "2a", 0.3721, 0.4656, 0.6177], ["H", "2a", 0.4075, 0.5119, 0.9507], ["H", "2a", 0.4258, 0.2425, 0.8286], ["H", "2a", 0.5163, 0.2029, 0.2994], ["B", "2a", 0.0672, 0.8944, 0.0758], ["B", "2a", 0.0767, 0.8661, 0.2838], ["B", "2a", 0.2026, 0.7696, 0.1632], ["B", "2a", 0.2287, 0.0136, 0.0416], ["B", "2a", 0.2953, 0.8599, 0.013], ["B", "2a", 0.3152, 0.8126, 0.3542], ["B", "2a", 0.4478, 0.8137, 0.1825], ["B", "2a", 0.4629, 0.9654, 0.1065], ["B", "2a", 0.4774, 0.9382, 0.3149], ["C", "2a", 0.0248, 0.6165, 0.7647], ["C", "2a", 0.0561, 0.9634, 0.6012], ["C", "2a", 0.0601, 0.1691, 0.3929], ["C", "2a", 0.1064, 0.0096, 0.2066], ["C", "2a", 0.2511, 0.2028, 0.4083], ["C", "2a", 0.3371, 0.0508, 0.2246], ["C", "2a", 0.3651, 0.186, 0.266], ["C", "2a", 0.4258, 0.0061, 0.6282], ["O", "2a", 0.0546, 0.4419, 0.312], ["O", "2a", 0.4529, 0.5006, 0.2721]], "relaxed_in": "r²SCAN+rVV10", "starting_structure": "a measured one from the Crystallography Open Database"}, "values": {"filled_shells": {"Ru 4d": {"electrons_per_atom": 6.9, "centre_eV": -2.51, "lower_mark_eV": -7.1, "upper_mark_eV": -0.2}, "H 1s": {"electrons_per_atom": 0.8, "centre_eV": -3.85, "lower_mark_eV": -8.1, "upper_mark_eV": -1.4}, "B 2p": {"electrons_per_atom": 2.3, "centre_eV": -3.25, "lower_mark_eV": -8.0, "upper_mark_eV": -1.0}, "C 2p": {"electrons_per_atom": 2.7, "centre_eV": -5.09, "lower_mark_eV": -8.9, "upper_mark_eV": -1.6}, "O 2p": {"electrons_per_atom": 4.4, "centre_eV": -5.76, "lower_mark_eV": -8.4, "upper_mark_eV": -2.8}}, "shares_within_0.3_eV_of_the_valence_band_top_percent": {"Ru 4d": 33, "B 2p": 28, "C 2p": 20, "O 2p": 8, "H 1s": 6, "the rest": 4}, "shares_within_0.3_eV_of_the_conduction_band_bottom_percent": {"Ru 4d": 39, "B 2p": 24, "C 2p": 20, "H 1s": 1, "O 2p": 1, "the rest": 14}, "shares_of_the_highest_filled_state_percent": {"Ru 4d": 32, "B 2p": 26, "C 2p": 22, "O 2p": 8, "H 1s": 7, "the rest": 4}, "shares_of_the_lowest_empty_state_percent": {"Ru 4d": 39, "B 2p": 24, "C 2p": 19, "H 1s": 1, "O 2p": 1, "the rest": 15}}, "ground_state": {"method": "r²SCAN+rVV10", "program": "our DFT code", "energy_above_hull_meV_per_atom": 295, "magnetic_order": "none"}, "notes_on_the_results": {"notes": ["The remaining notes are on the crystal's structure and ground state.", "Its volume ends 6% smaller than in the measured structure from which it began. The calculation leaves out thermal and zero-point expansion."]}, "run_times": {"this_property": ["Our DFT code, r²SCAN+rVV10 single point with density of states (70 atoms, 36 k-points, 280-point k-mesh for the density of states): 4.7 min on 16 vCPUs (Intel Xeon)."]}}